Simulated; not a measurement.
{"formula": "Ba2Se3", "space_group": "C2/m", "property": "spin–orbit splittings at the band edges", "method": {"name": "r²SCAN with spin–orbit coupling", "program": "dft", "known_error": "In our tests on 11 semiconductors with no atom heavier than tellurium, r²SCAN's split-off energies were typically 5% under the measured ones (in Carrier and Wei, arXiv:cond-mat/0403409), while its gaps are usually too narrow, and its spin splittings have had only one test against measurement (Sakano et al., arXiv:1205.3005)."}, "notes": ["The bands, and so the gap, were made self-consistent with spin–orbit coupling, with no atom moved.", "The crystal has an inversion, which with time reversal keeps every level twofold, so no band's spins are split.", "Coordinates of k are in the reciprocal axes of the conventional cell.", "The remaining notes are on the crystal's structure and ground state.", "The gap in r²SCAN+rVV10 is typically 20 to 30% too narrow, by our tests."], "structure": {"cell": {"a": 8.2, "b": 6.224, "c": 6.689, "beta": 100.14}, "sites": [["Ba", "4i", 0.3171, 1, 0.7666], ["Se", "2a", 0, 1, 0], ["Se", "4i", 0.287, 1, 0.2739]], "relaxed_in": "r²SCAN+rVV10", "starting_structure": "a calculated one from the Alexandria database"}, "values": {"r²SCAN_gap_without_the_coupling_eV": 1.55, "r²SCAN_gap_with_the_coupling_eV": 1.53, "valence_top_at": "zone-boundary point k = (0.5, 0.5, 0)", "conduction_bottom_at": "near k = (0.32, 0, 0.15)", "valence_spin_splitting_meV": 0, "valence_spin_splitting_coefficient_α_eV_Å": 0, "conduction_spin_splitting_meV": 0, "conduction_spin_splitting_coefficient_α_eV_Å": 0}, "ground_state": {"method": "r²SCAN+rVV10", "program": "dft", "energy_above_hull_meV_per_atom": 70, "magnetic_order": "none"}, "notes_on_the_results": {"notes": ["Without the coupling, neither edge is a threefold level that lies clear of the other bands, so no split-off energy is given.", "The remaining notes are on the crystal's structure and ground state.", "The crystal's relaxation began in space group P-1 with 5 atoms in the primitive cell, and ended within 0.03 Å of the higher symmetry of space group C2/m."]}, "run_times": {"this_property": ["r²SCAN single point, 2 runs (5 atoms): 9 s (60 k-points) and 18 s (245 k-points) on 4 vCPUs (AMD EPYC).", "r²SCAN single point with band energies, 2 runs (5 atoms, 60 k-points): 9 s (bands at 29 k-points) and 20 s (bands at 196 k-points) on 4 vCPUs (AMD EPYC).", "r²SCAN+SOC single point with band energies (5 atoms, 60 k-points, with a search for the band edges over many further k-points): 11 s on 16 vCPUs (AMD EPYC).", "Together these used 6.7 vCPU-minutes."]}}